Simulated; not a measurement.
{"formula": "LiAcTeO5", "space_group": "C2/c", "property": "effective masses", "method": {"name": "r²SCAN without spin–orbit coupling or phonons, as the bare bands' conductivity masses, averaged over each edge's carriers at 300 K", "program": "The DFT code and BoltzTraP2 26.3.1"}, "notes": ["A carrier's mass is the harmonic mean over directions.", "The distance to the next band is the least at one k-point, among the states within 0.1 eV of the edge.", "Coordinates of k are in the reciprocal axes of the conventional cell.", "The remaining notes are on the crystal's structure and ground state.", "The gap in r²SCAN is typically 20 to 30% too narrow, by our tests."], "caution": "Some of these results are doubtful; see the notes after them.", "structure": {"cell": {"a": 6.459, "b": 9.505, "c": 7.255, "beta": 106.82}, "sites": [["Li", "4e", 0, 0.3087, 0.25], ["Ac", "4e", 0, 0.6545, 0.25], ["Te", "4a", 0, 0, 0], ["O", "4e", 0, 0.9272, 0.25], ["O", "8f", 0.0942, 0.1848, 0.0867], ["O", "8f", 0.2018, 0.444, 0.4464]], "relaxed_in": "r²SCAN", "starting_structure": "a calculated one from the Alexandria database"}, "values": {"electron_mass_mₑ": 0.59, "electron_masses_by_direction_mₑ": {"at 14° from a": 0.47, "along b": 0.62, "at 14° from the normal to the ab plane": 0.72}, "electron_density_of_states_mass_mₑ": 0.58, "effective_density_of_conduction_states_at_300_K_per_cm3": 1.1e+19, "conduction_bottom_at": "Γ", "distance_to_the_next_conduction_band_eV": 1.51, "hole_mass_mₑ": 3.9, "hole_masses_by_direction_mₑ": {"at 7° from the normal to the bc plane": 2.2, "along b": 3.9, "at 7° from c": 13}, "hole_density_of_states_mass_mₑ": 8.0, "effective_density_of_valence_states_at_300_K_per_cm3": 5.7e+20, "valence_top_at": "zone-boundary point k = (0.5, 0.5, 0)", "distance_to_the_next_valence_band_eV": 0.11}, "ground_state": {"method": "r²SCAN", "program": "dft", "energy_above_hull_meV_per_atom": 0, "magnetic_order": "none"}, "notes_on_the_results": {"on_the_method": {"known_error": "We have no test on bands as narrow as its holes', whose masses depend strongly on the functional, and whose real carriers often hop as small polarons, while in our tests the electrons' masses of 12 semiconductors were 8% off HSE06's."}}, "run_times": {"this_property": ["r²SCAN single point with band energies, 5 runs (16 atoms, 48 k-points): from 18 s (bands at 72 k-points) to 25 s (bands at 320 k-points) on 16 vCPUs (Intel Xeon), summing to 1.8 min.", "r²SCAN single point with band energies (16 atoms, 48 k-points, bands at 1 k-point): 14 s on 4 vCPUs (Intel Xeon).", "BoltzTraP2, band interpolation and Boltzmann transport (16 atoms, 6 bands, 597 irreducible k-points): 6 s on 4 vCPUs (AMD EPYC).", "Together these used 31 vCPU-minutes."]}}